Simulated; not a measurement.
{"formula": "Sr2NiRhO6", "space_group": "I4/m", "property": "effective masses", "method": {"name": "r²SCAN+U without spin–orbit coupling or phonons, as the bare bands' conductivity masses, averaged over each edge's carriers at 300 K", "program": "The DFT code and BoltzTraP2 26.3.1"}, "notes": ["A carrier's mass is the harmonic mean over directions.", "The distance to the next band is the least at one k-point, among the states within 0.1 eV of the edge.", "The masses are averaged over magnetic domains.", "The moments are held in their order, which a real crystal may have lost at 300 K. Another order, even of nearly the same energy, can halve or double a heavy mass.", "The magnetic cell is 4 times as large as the crystal's primitive cell. That folds the bands, so the next band can be the same one, brought from another wavevector.", "These masses can depend strongly on the U, and with the same U two codes differed by a quarter in one of our tests. Real carriers in such a crystal may hop as small polarons, which are left out.", "The remaining notes are on the crystal's structure and ground state.", "r²SCAN+U can choose the wrong magnetic order, or give one to a crystal that really has none."], "caution": "Some of these results are doubtful; see the notes after them.", "structure": {"cell": {"a": 5.5, "c": 7.932}, "sites": [["Sr", "4d", 0, 0.5, 0.25], ["Ni", "2a", 0, 0, 0], ["Rh", "2b", 0, 0, 0.5], ["O", "4e", 0, 0, 0.257], ["O", "8h", 0.2156, 0.2962, 0]], "relaxed_in": "r²SCAN+U (U = 2.4 eV on Ni)", "starting_structure": "a calculated one from the Alexandria database"}, "values": {"electron_mass_mₑ": 5.3, "electron_masses_by_direction_mₑ": {"in the ab plane": 6.1, "along c": 4.2}, "electron_density_of_states_mass_mₑ": 11, "effective_density_of_conduction_states_at_300_K_per_cm3": 8.8e+20, "distance_to_the_next_conduction_band_of_its_spin_eV": 0.0, "hole_mass_mₑ": 4.0, "hole_masses_by_direction_mₑ": {"in the ab plane": 4.5, "along c": 3.3}, "hole_density_of_states_mass_mₑ": 12, "effective_density_of_valence_states_at_300_K_per_cm3": 1e+21, "distance_to_the_next_valence_band_of_its_spin_eV": 0.0}, "ground_state": {"method": "r²SCAN+U", "program": "dft", "energy_above_hull_meV_per_atom": 0, "magnetic_order": "antiferromagnetic"}, "notes_on_the_results": {"notes": ["The gap of these bands, 0.60 eV, is well under HSE06's, 1.27, but HSE06 can overstate the gaps of such compounds, so either may be the nearer.", "The remaining notes are on the crystal's structure and ground state.", "In its magnetic order, a distortion shifts atoms by up to 0.04 Å, which is averaged out in the structure that is given.", "The crystal has moments on Rh, which has no U, and in our tests on such compounds the gap in r²SCAN+U was typically a third of HSE06's.", "The ground state leaves out spin–orbit coupling, which is strong on Rh, and can change or remove the moments, and with them the order and any gap."], "on_the_method": {"known_error": "We have no test on magnets or on bands as narrow as its electrons' and holes', whose masses depend strongly on the functional and the U, and whose real carriers often hop as small polarons."}}, "run_times": {"this_property": ["r²SCAN+U single point with band energies, 9 runs (40 atoms, 128 k-points, spin-polarised): from 41 s (bands at 2 k-points) to 2.6 min (bands at 254 k-points) on 16 vCPUs (AMD EPYC), summing to 18 min.", "BoltzTraP2, band interpolation and Boltzmann transport (40 atoms, 36 bands, 712 irreducible k-points): 25 s on 4 vCPUs (AMD EPYC).", "Together these used 4.7 vCPU-hours."]}}